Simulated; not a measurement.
{"formula": "SrNbO2N", "space_group": "P4mm", "property": "band gap", "method": {"name": "HSE06, without phonons or spin–orbit coupling, but for the values that name the coupling", "program": "dft", "known_error": "In our tests on 25 oxides of early transition metals to which it gave 2 to 4 eV, HSE06 missed the measured gap, mostly an edge of absorption, by 0.4 eV on average, and was usually too wide."}, "notes": ["HSE06's band edges were sought on its k-mesh, at points where the ground state's bands lie at or near their edges, and where its own levels pointed to a narrower gap. So a place that symmetry doesn't fix is usually taken from those bands, and is only rough.", "Coordinates of k are in the reciprocal axes of the conventional cell."], "caution": "The crystal's structure or ground state is in some doubt; see the notes after the results.", "structure": {"cell": {"a": 3.934, "c": 4.536}, "sites": [["Sr", "1a", 0, 0, 0], ["Nb", "1b", 0.5, 0.5, 0.4788], ["O", "2c", 0.5, 0, 0.3823], ["N", "1b", 0.5, 0.5, 0.8755]], "relaxed_in": "r²SCAN", "starting_structure": "a calculated one from the Open Quantum Materials Database"}, "values": {"band_gap_eV": 2.99, "gap_type": "indirect", "valence_top_at": "near k = (0.5, 0.28, 0)", "conduction_bottom_at": "Γ", "least_direct_gap_eV": 3.34, "least_direct_gap_at": "Γ", "band_gap_with_spin_orbit_eV": 2.97}, "measured": ["Measured on SrNbO2N (perovskite, I4/mcm): band gap 1.8 eV (powder, UV-vis diffuse reflectance spectroscopy).", "Measured on SrNbO2N (alloy, I4/mcm): band gap 1.9 eV (optical absorption edge)."], "ground_state": {"method": "r²SCAN", "program": "dft", "energy_above_hull_meV_per_atom": 23, "band_gap_eV": 2.02, "magnetic_order": "none"}, "notes_on_the_results": {"notes": ["The gap with spin–orbit coupling is HSE06's, less the 0.02 eV that the coupling takes from the gap in r²SCAN on this structure.", "The remaining notes are on the crystal's structure and ground state.", "The crystal lies 23 meV per atom above another structure of this formula, one from OQMD in space group Ima2."]}, "run_times": {"this_property": ["HSE06 single point with band energies (5 atoms, 128 k-points, bands at 4 k-points): 23 s on 16 vCPUs (Intel Xeon).", "r²SCAN+SOC single point with band energies (5 atoms, 128 k-points, with a search for the band edges over many further k-points): 25 s on 16 vCPUs (Intel Xeon).", "Together these used 13 vCPU-minutes.", "Of these, the runs added for a study of the band edges with spin–orbit coupling (methods run: r²SCAN+SOC) used 6.7 vCPU-minutes.", "A calculation may also rest on runs that weren't added for it."]}}